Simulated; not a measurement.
{"material": "amorphous Zr₀.₇La₀.₃O₁.₁₃N₀.₄₈ on 4H-SiC", "family": "amorphous insulators on GaN and silicon carbide", "design": {"channel": "4H-SiC", "host": "Zr", "guest": "La", "share": 0.3, "nitrogen": 0.3}, "what": "one cell of amorphous Zr₀.₇La₀.₃O₁.₁₃N₀.₄₈", "formula": "La11Zr26N17O43", "method": "Quenched from the melt with the learned potential PET-MAD, which also gave the vibrations, and relaxed with its cell in r²SCAN (our DFT code). The gap with vibrations is from one snapshot, so its difference from the gap at rest is noisy. A gap is at Γ. It passes over one filled level for every 20 anions, and up to as many empty ones that are spread over fewer than ten atoms. The optical permittivity is from r²SCAN in VASP.", "check_against_measurements": {"summary": "Barriers for holes were compared with 18 photoemission values from three groups, mostly of simple oxides on GaN. A change of insulator within one group's values was 0.63 eV off, against 1.03 eV for predicting no change, but among the metal oxides alone it was hardly better than predicting no change. Barriers for electrons failed the same check (1.6 eV off, no better than no change), and oxynitrides, the interface's own dipole and the other properties are unchecked.", "properties": {"barrier for holes": {"bar": "missed, with an error in a change of 0.63 eV, where 0.5 was allowed and predicting no change gives 1.03", "least_change_taken_as_resolved": "0.65 eV"}}, "failed": {"barrier for electrons": "an error in a change of 1.63 eV, against a bar of 0.50 and 1.60 for predicting no change"}}, "known_limit": "Against 12 measured cases on GaN and SiC, ten of this method's conduction edges were within about 0.8 eV, as often high as low. MgO's was about 3 eV too low, and that of an oxide of Al and Ti 1.5 eV too high. So a change in the barrier for electrons between insulators was no better than predicting none.", "caveats": ["By our own rule, a cell is partly crystallised if its cations' strongest Bragg peak is over half a perfect crystal's. Glassy ones have 0.15 to 0.4 of it, and some lie between.", "The hybrid's gaps of these glasses can miss those of real films by about 2 eV either way. Silica's is 9.9 eV against a measured 8.9 (Afanas'ev and Stesmans, 2000), and MgO's barriers on GaN are 2.3 eV for holes and 0.1 for electrons, against a measured 1.2 and 2.8 (Supardan and colleagues, 2019)."], "quench_ps": 14.1, "partly_crystallised": false, "density_g_cm3": 5.686, "optical_permittivity_zz": 5.416, "gap_ev": {"r2scan": 2.998, "hse06": 3.785, "dielectric_dependent_pbe0": 4.022, "dielectric_dependent_pbe0_with_vibrations": 3.441}, "cations": {"La": {"anions_around": 6.909, "median_bond_angstrom": 2.515}, "Zr": {"anions_around": 5.885, "median_bond_angstrom": 2.144}}, "largest_force_left_ev_angstrom": 0.054, "structure_from_learned_potential": {"lattice_angstrom": [[11.179, 0.0, 0.0], [0.0, 11.179, 0.0], [0.0, 0.0, 11.179]], "sites_fractional": [["N", 0.1657, 0.584, 0.1516], ["La", 0.625, 0.9075, 0.4379], ["O", 0.2132, 0.2963, 0.8902], ["O", 0.1231, 0.051, 0.0267], ["Zr", 0.3238, 0.4991, 0.1842], ["O", 0.4402, 0.3691, 0.5005], ["O", 0.5731, 0.3027, 0.9423], ["Zr", 0.5093, 0.0668, 0.1441], ["O", 0.2883, 0.8038, 0.8761], ["N", 0.0541, 0.8241, 0.8695], ["O", 0.6448, 0.7013, 0.936], ["O", 0.8156, 0.4439, 0.3348], ["N", 0.0765, 0.421, 0.3728], ["O", 0.8209, 0.9435, 0.3548], ["La", 0.6692, 0.4001, 0.6973], ["Zr", 0.8188, 0.06, 0.197], ["O", 0.3841, 0.4453, 0.0154], ["O", 0.9571, 0.0506, 0.8096], ["Zr", 0.0532, 0.2052, 0.9327], ["Zr", 0.8881, 0.8827, 0.7111], ["N", 0.0875, 0.0178, 0.3313], ["O", 0.063, 0.2379, 0.7437], ["Zr", 0.8936, 0.1926, 0.6924], ["Zr", 0.1214, 0.5972, 0.3481], ["Zr", 0.4679, 0.1786, 0.4437], ["O", 0.8654, 0.195, 0.3153], ["N", 0.3623, 0.137, 0.0583], ["O", 0.9893, 0.1858, 0.5248], ["O", 0.908, 0.6929, 0.7162], ["O", 0.9018, 0.2995, 0.8788], ["O", 0.6271, 0.2563, 0.405], ["O", 0.3081, 0.3295, 0.2674], ["Zr", 0.6239, 0.8783, 0.9732], ["La", 0.187, 0.1796, 0.207], ["O", 0.1906, 0.5828, 0.8269], ["Zr", 0.191, 0.8902, 0.739], ["Zr", 0.2632, 0.3772, 0.4541], ["O", 0.4723, 0.7673, 0.3856], ["N", 0.9763, 0.719, 0.309], ["Zr", 0.1559, 0.6921, 0.9604], ["Zr", 0.3845, 0.8028, 0.2223], ["O", 0.6272, 0.0636, 0.9604], ["N", 0.2773, 0.165, 0.5036], ["O", 0.8282, 0.034, 0.6091], ["N", 0.8041, 0.8659, 0.8804], ["Zr", 0.6976, 0.3272, 0.259], ["Zr", 0.9529, 0.9499, 0.9651], ["O", 0.6705, 0.166, 0.1638], ["N", 0.4532, 0.9032, 0.076], ["N", 0.874, 0.3763, 0.6104], ["Zr", 0.8423, 0.672, 0.9009], ["La", 0.3471, 0.4957, 0.7389], ["Zr", 0.29, 0.9676, 0.9803], ["O", 0.7464, 0.8149, 0.5983], ["N", 0.8841, 0.1156, 0.039], ["Zr", 0.7453, 0.2232, 0.9659], ["O", 0.7753, 0.5239, 0.8341], ["La", 0.85, 0.6434, 0.5119], ["Zr", 0.0917, 0.8566, 0.2411], ["O", 0.4385, 0.6453, 0.1617], ["La", 0.5984, 0.5106, 0.0158], ["O", 0.5388, 0.8882, 0.8121], ["Zr", 0.3865, 0.2807, 0.9466], ["La", 0.5926, 0.7078, 0.7221], ["O", 0.7123, 0.709, 0.3592], ["Zr", 0.8143, 0.767, 0.2257], ["La", 0.0224, 0.4639, 0.754], ["O", 0.5414, 0.0646, 0.5577], ["La", 0.9585, 0.4715, 0.1298], ["Zr", 0.309, 0.7132, 0.4958], ["Zr", 0.9469, 0.0256, 0.4628], ["N", 0.0657, 0.9386, 0.5821], ["O", 0.7222, 0.202, 0.7702], ["N", 0.4515, 0.04, 0.3156], ["O", 0.6923, 0.9126, 0.1578], ["La", 0.5398, 0.5529, 0.404], ["O", 0.3075, 0.8729, 0.5933], ["N", 0.2389, 0.8216, 0.3499], ["Zr", 0.9287, 0.335, 0.4377], ["N", 0.2055, 0.3888, 0.6273], ["N", 0.3103, 0.5558, 0.3732], ["O", 0.9956, 0.5812, 0.9509], ["O", 0.4306, 0.638, 0.6055], ["La", 0.5388, 0.084, 0.7622], ["O", 0.2144, 0.8345, 0.1022], ["O", 0.9314, 0.8969, 0.1415], ["O", 0.8119, 0.6455, 0.0945], ["O", 0.671, 0.564, 0.5688], ["Zr", 0.2361, 0.2156, 0.6894], ["O", 0.4071, 0.2632, 0.7579], ["O", 0.0684, 0.2989, 0.0885], ["Zr", 0.2184, 0.983, 0.468], ["O", 0.1427, 0.6536, 0.5254], ["O", 0.5616, 0.4385, 0.2246], ["N", 0.2619, 0.0406, 0.8035], ["O", 0.5368, 0.5221, 0.8053], ["O", 0.7673, 0.3706, 0.0831]]}, "structure_after_r2scan": {"lattice_angstrom": [[11.294, -0.236, 0.145], [-0.236, 11.277, 0.062], [0.145, 0.062, 11.073]], "sites_fractional": [["N", 0.1687, 0.593, 0.1465], ["La", 0.6194, 0.9078, 0.4343], ["O", 0.2217, 0.2925, 0.8908], ["O", 0.1218, 0.0584, 0.026], ["Zr", 0.3181, 0.5034, 0.1769], ["O", 0.4414, 0.3685, 0.479], ["O", 0.5771, 0.2983, 0.9464], ["Zr", 0.5078, 0.0673, 0.1404], ["O", 0.282, 0.8119, 0.8772], ["N", 0.0489, 0.823, 0.8761], ["O", 0.6453, 0.701, 0.9366], ["O", 0.8252, 0.4342, 0.3242], ["N", 0.0784, 0.4191, 0.3723], ["O", 0.8206, 0.9406, 0.3567], ["La", 0.6723, 0.3984, 0.7001], ["Zr", 0.8162, 0.0547, 0.1969], ["O", 0.3885, 0.4444, 0.0128], ["O", 0.9613, 0.0539, 0.8078], ["Zr", 0.0511, 0.2101, 0.9321], ["Zr", 0.8853, 0.8899, 0.7053], ["N", 0.0915, 0.0152, 0.3338], ["O", 0.0675, 0.2461, 0.7439], ["Zr", 0.8976, 0.1957, 0.6953], ["Zr", 0.1192, 0.5961, 0.3505], ["Zr", 0.4715, 0.1745, 0.4501], ["O", 0.8807, 0.1784, 0.3204], ["N", 0.3624, 0.1359, 0.0602], ["O", 0.9945, 0.1916, 0.5267], ["O", 0.9041, 0.7009, 0.7118], ["O", 0.903, 0.2983, 0.8756], ["O", 0.637, 0.2544, 0.4164], ["O", 0.2979, 0.3354, 0.2567], ["Zr", 0.6249, 0.8743, 0.9745], ["La", 0.1732, 0.1855, 0.2048], ["O", 0.1943, 0.5901, 0.8246], ["Zr", 0.183, 0.8915, 0.7438], ["Zr", 0.2663, 0.3771, 0.4499], ["O", 0.4628, 0.7697, 0.3833], ["N", 0.9711, 0.7103, 0.3069], ["Zr", 0.1536, 0.6932, 0.9615], ["Zr", 0.3767, 0.7952, 0.2182], ["O", 0.6289, 0.0604, 0.965], ["N", 0.2802, 0.1605, 0.508], ["O", 0.8295, 0.0388, 0.6094], ["N", 0.8054, 0.8663, 0.8813], ["Zr", 0.6945, 0.326, 0.2609], ["Zr", 0.9514, 0.9526, 0.9636], ["O", 0.6752, 0.1625, 0.1685], ["N", 0.4499, 0.9041, 0.0781], ["N", 0.8778, 0.3799, 0.6099], ["Zr", 0.8478, 0.6746, 0.8974], ["La", 0.3499, 0.4938, 0.7499], ["Zr", 0.2841, 0.9732, 0.9818], ["O", 0.744, 0.8171, 0.5969], ["N", 0.8844, 0.1154, 0.0377], ["Zr", 0.7478, 0.2223, 0.9682], ["O", 0.7748, 0.5249, 0.8379], ["La", 0.8455, 0.6483, 0.511], ["Zr", 0.0888, 0.8536, 0.2455], ["O", 0.4419, 0.6435, 0.1612], ["La", 0.6058, 0.5091, 0.0163], ["O", 0.5437, 0.8852, 0.8143], ["Zr", 0.3918, 0.2802, 0.9475], ["La", 0.5945, 0.7061, 0.7226], ["O", 0.7065, 0.7073, 0.3581], ["Zr", 0.8135, 0.7636, 0.2229], ["La", 0.0309, 0.4708, 0.7406], ["O", 0.5405, 0.0573, 0.5622], ["La", 0.9547, 0.4743, 0.1289], ["Zr", 0.3028, 0.7118, 0.5012], ["Zr", 0.9437, 0.036, 0.4565], ["N", 0.0584, 0.9409, 0.5862], ["O", 0.7243, 0.2004, 0.7716], ["N", 0.4651, 0.0465, 0.3195], ["O", 0.6945, 0.9037, 0.1588], ["La", 0.5351, 0.559, 0.4013], ["O", 0.2946, 0.8679, 0.5946], ["N", 0.2306, 0.8144, 0.3525], ["Zr", 0.9291, 0.3331, 0.4354], ["N", 0.2187, 0.3891, 0.6278], ["N", 0.3048, 0.5566, 0.3711], ["O", 0.9956, 0.5827, 0.946], ["O", 0.4265, 0.6404, 0.6063], ["La", 0.5397, 0.081, 0.7664], ["O", 0.2103, 0.8401, 0.1046], ["O", 0.9333, 0.8982, 0.1441], ["O", 0.8107, 0.6429, 0.0924], ["O", 0.6675, 0.5599, 0.5672], ["Zr", 0.2415, 0.2147, 0.6926], ["O", 0.4153, 0.2608, 0.7563], ["O", 0.063, 0.3057, 0.0853], ["Zr", 0.2108, 0.981, 0.4713], ["O", 0.1337, 0.644, 0.53], ["O", 0.5699, 0.4369, 0.2288], ["N", 0.2603, 0.043, 0.8032], ["O", 0.5405, 0.5184, 0.8052], ["O", 0.7695, 0.3685, 0.0823]]}, "run_times": ["r²SCAN and HSE06 on the channel's crystal in our DFT code (8 atoms): 8 s on 16 vCPUs (Intel Xeon).", "melt, quench and vibrations of the glass with PET-MAD, 6 runs (97 atoms): 1,765 to 2,330 s each on 4 vCPUs (AMD EPYC).", "r²SCAN relaxation of the glass in our DFT code, 6 runs (97 atoms): 179 to 598 s each on 16 vCPUs (AMD EPYC).", "levels of the glass in our DFT code, once with HSE06 and twice with dielectric-dependent PBE0, 6 runs (97 atoms): 242 to 508 s each on 16 vCPUs (AMD EPYC, Intel Xeon).", "melt and quench of the insulator on the channel with PET-MAD, 10 runs (275 atoms): 954 to 1,276 s each on 16 vCPUs (AMD EPYC).", "r²SCAN relaxation of the stack in our DFT code, 10 runs (371 atoms): 289 to 751 s each on 16 vCPUs (Intel Xeon)."]}